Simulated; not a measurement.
{"formula": "YTa2CrC4", "space_group": "Cmcm", "property": "relaxed structure and formation energy", "method": {"name": "r²SCAN", "program": "dft", "known_error": "On magnetic metals in our tests, it missed measured formation enthalpies by 0.08 eV per atom and volumes by 2% on average. Its competing phases and elements may have used any of our builds. Put on one zero, their energies agreed within 0.13 meV per atom in nine of ten, but about one magnetic run in fifty ended in another state."}, "notes": ["A learned potential took the relaxation's first steps, and DFT finished it. No distortion of lower symmetry was looked for, except any that an order of spins or orbitals brings, so the crystal may be unstable against one.", "The values with spin–orbit coupling rest on a further run, with no atom moved and the spins started along c. All the others leave it out.", "The hull is built from a list of measured and predicted phases of these elements, in the same method. Most of those were relaxed by a learned potential and then loosely by DFT, which in a few left the potential's cell as it was.", "In our tests the cohesive energies of 22 transition metals missed by 0.4 eV per atom on average, and a compound carries its elements' errors in proportion.", "The states at the Fermi level are averaged over about 0.1 eV.", "A label such as C1 counts that element's sites, in the structure's order.", "Our list of phases has no other structure of this formula, so none was compared.", "r²SCAN puts the magnetic metals Cr, Fe and Co too low in energy beside many of their compounds, so one that has been made can seem unstable, most of all where that element is among its competing phases. In our tests, the formation energies of CoSb, Co₂P, Zr₂Co, HfCo₂, FeGe, FeSi and Cr₃Si lay about 0.1 to 0.2 eV per atom above measured ones, but those of Pt's alloys with Cr or Fe (CrPt₃, FePt, FePt₃ and Fe₃Pt) lay about as far below.", "r²SCAN can give a metal moments that are too large, or that the real one lacks, and can choose the wrong order."], "structure": {"cell": {"a": 3.202, "b": 11.041, "c": 10.956}, "sites": [["Y", "4c", 0, 0.1025, 0.25], ["Ta", "8f", 0, 0.37, 0.0417], ["Cr", "4c", 0, 0.8353, 0.25], ["C", "4a", 0, 0, 0], ["C", "4c", 0, 0.4295, 0.25], ["C", "8f", 0, 0.2639, 0.6159]], "relaxed_in": "r²SCAN", "before_relaxation": {"source": "a calculated one from the Alexandria database", "space_group": "Cmcm", "cell": {"a": 3.2, "b": 11.124, "c": 10.999}, "sites": [["Y", "4c", 0, 0.1015, 0.25], ["Ta", "8f", 0, 0.3704, 0.0413], ["Cr", "4c", 0, 0.8349, 0.25], ["C", "4a", 0, 0, 0], ["C", "4c", 0, 0.4311, 0.25], ["C", "8f", 0, 0.2643, 0.6164]]}}, "values": {"formation_energy_eV_per_atom": -0.461, "energy_above_hull_meV_per_atom": 51, "cohesive_energy_eV_per_atom": 7.21, "band_gap_eV": 0.0, "states_at_fermi_level_per_eV_per_atom": 0.25, "unenhanced_sommerfeld_coefficient_mJ_per_K2_per_mol_of_atoms": 0.59, "density_g_per_cm3": 9.45, "volume_Å3_per_atom": 12.1, "magnetic_order": "antiferromagnetic", "kind_of_order_is_decided_in_this_method": true, "net_moment_μB_per_formula_unit": 0.0, "formation_energy_with_spin_orbit_eV_per_atom": -0.458, "band_gap_with_spin_orbit_eV": 0.0, "states_at_fermi_level_with_spin_orbit_per_eV_per_atom": 0.25, "dimensions_of_bonding": 3, "is_polar": false, "nearest_neighbours_Å": {"Cr–C": 1.83, "Ta–C": 2.09, "Y–C": 2.49}, "neighbours": {"Y": "8 C (2 at 2.49, 4 at 2.63 and 2 at 2.96 Å), 3 Cr (1 at 2.95 and 2 at 3.03 Å), 2 Y at 3.20 Å and 4 Ta at 3.59 Å", "Ta": "6 C at 2.09 to 2.38 Å, 2 Cr at 2.81 Å, 5 Ta (1 at 3.01, 2 at 3.20 and 2 at 3.23 Å) and 2 Y at 3.59 Å [TaC₆ octahedron, uneven bonds, angles 81 to 101°]", "Cr": "4 C (2 at 1.83 and 2 at 1.91 Å), 4 Ta at 2.81 Å and 3 Y (1 at 2.95 and 2 at 3.03 Å) [CrC₄ tetrahedron, angles 107 to 114°]", "C1": "4 Ta at 2.20 Å and 2 Y at 2.96 Å", "C2": "2 Cr at 1.91 Å (114° apart), 2 Ta at 2.38 Å and 2 Y at 2.49 Å", "C3": "1 Cr at 1.83 Å, 3 Ta (1 at 2.09 and 2 at 2.33 Å) and 2 Y at 2.63 Å"}, "shortest_distances_of_other_pairs_Å": {"Cr–Cr": 3.2}, "lowest_mixture_of_other_formulas": [{"formula": "YTa2C3", "space_group": "P-3m1", "share_of_atoms": 0.562, "formation_energy_eV_per_atom": -0.668, "structure_is_from": "our own calculations"}, {"formula": "YCr4C4", "space_group": "I4/m", "share_of_atoms": 0.281, "formation_energy_eV_per_atom": -0.18, "structure_is_by_analogy": true}, {"formula": "TaC", "space_group": "Fm-3m", "share_of_atoms": 0.125, "formation_energy_eV_per_atom": -0.688, "structure_is_from": "the Materials Project"}, {"formula": "C", "share_of_atoms": 0.031}], "energy_above_that_mixture_meV_per_atom": 51}, "notes_on_the_results": {"notes": ["Through its 8 C, Y shares faces with 2 Y, edges with 10 Ta and 3 Cr, and corners with 2 Y, 4 Ta and 2 Cr. Through its 6 C, Ta shares edges with 5 Y, 5 Ta and 2 Cr, and corners with 2 Y, 3 Ta (Ta–C–Ta 148 to 180°) and 1 Cr. Through its 4 C, Cr shares edges with 3 Y and 4 Ta, and corners with 2 Y, 2 Ta and 2 Cr (Cr–C–Cr 114°).", "The formation energy is relative to hcp Y (ferromagnetic in r²SCAN, unlike the real metal; the moments lower that metal by about 40 meV per Y atom), bcc Ta, antiferromagnetic bcc Cr and graphite.", "Its electrons could fill whole bands, but these overlap the next by at least 1.11 eV."]}, "run_times": {"relaxation_and_ground_state": ["The learned potential PET-OMat, first guess at the structure, which DFT may not use (16 atoms): 19 s on 4 vCPUs (Intel Xeon).", "r²SCAN single point, 6 runs (16 atoms): from 14 s (240 k-points, light settings) to 38 s (320 k-points, light settings) on 4 vCPUs (Intel Xeon), summing to 2.4 min.", "r²SCAN single point, 20 runs: from 7 s (16 atoms, 576 k-points) to 2.8 min (64 atoms, 72 k-points, spin-polarised, light settings) on 16 vCPUs, summing to 14 min.", "r²SCAN relaxation, 7 runs (16 atoms, 192 k-points, spin-polarised): from 16 s (6 steps) to 54 s (5 steps) on 16 vCPUs, summing to 3.1 min.", "r²SCAN single point with band energies (16 atoms, 450 k-points, bands at 234 k-points, spin-polarised): 35 s on 16 vCPUs (AMD EPYC).", "r²SCAN single point with density of states (16 atoms, 96 k-points, 768-point k-mesh for the density of states, spin-polarised): 14 s on 16 vCPUs (AMD EPYC).", "r²SCAN+SOC single point with density of states (16 atoms, 96 k-points, 768-point k-mesh for the density of states): 54 s on 16 vCPUs (AMD EPYC).", "Together these used 5.3 vCPU-hours."]}}